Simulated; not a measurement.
{"formula": "BaSr5S6", "space_group": "C2/m", "property": "Seebeck coefficient against doping and temperature", "of": {"carriers": "holes"}, "method": {"name": "Boltzmann equation at a constant relaxation time, on HSE06's bands with spin–orbit coupling, as our own script fitted them to its levels and r²SCAN's", "program": "The DFT code and BoltzTraP2 26.3.1", "known_error": "In our only tests with gaps over 1 eV in r²SCAN, on three oxides and TiCoSb, whose gaps reach 2.2 eV, it fell short of all 14 measured coefficients, typically by a third."}, "notes": ["BoltzTraP2 interpolated the bands from 402 k-points that symmetry leaves distinct, and misses further points near the edges by about 3 meV.", "Each mass is that of one parabolic band with as many holes and the same conductivity or Seebeck coefficient.", "The values without an axis are for grains of all orientations side by side. In so low a symmetry the axes are the conductivity's principal ones, which are found anew at each doping and temperature.", "While one sign of carrier conducts, the coefficient depends on how the relaxation time changes with energy, and not on its length. The second set of values has scattering in proportion to the density of states, which in doped crystals missed measurements by more, nearly always falling short, and sometimes had the wrong sign.", "Doping only moves the Fermi level in the static crystal's bands, which is crude at 10²¹ per cm³. Phonon drag and polarons are left out, and whether the crystal can be so doped or so heated isn't calculated.", "The remaining notes are on the crystal's structure and ground state.", "The gap in r²SCAN+rVV10 is typically 20 to 30% too narrow, by our tests."], "values": {"net_doping_per_cm3": [1e+18, 1e+19, 1e+20, 1e+21], "seebeck_coefficient_microvolt_per_K": {"300 K": [542, 346, 168, 73], "600 K": [663, 465, 276, 126], "900 K": [731, 533, 338, 162]}, "seebeck_coefficient_with_scattering_by_density_of_states_microvolt_per_K": {"300 K": [473, 278, 107, 31], "600 K": [576, 379, 191, 58], "900 K": [641, 443, 250, 86]}, "seebeck_coefficient_by_axis_microvolt_per_K": {"best conducting": {"300 K": [543, 347, 168, 72], "600 K": [662, 464, 274, 127], "900 K": [734, 536, 342, 168]}, "second": {"300 K": [542, 346, 169, 73], "600 K": [663, 465, 275, 125], "900 K": [729, 531, 336, 159]}, "third": {"300 K": [542, 346, 168, 73], "600 K": [664, 466, 277, 126], "900 K": [731, 533, 338, 160]}}, "conductivity_over_relaxation_time_1e18_per_ohm_m_s": {"300 K": [0.029, 0.29, 2.8, 24], "600 K": [0.026, 0.26, 2.5, 23], "900 K": [0.023, 0.23, 2.3, 20]}, "conductivity_over_relaxation_time_by_axis_1e18_per_ohm_m_s": {"best conducting": {"300 K": [0.03, 0.3, 2.8, 24], "600 K": [0.026, 0.26, 2.6, 23], "900 K": [0.023, 0.23, 2.3, 21]}, "second": {"300 K": [0.029, 0.29, 2.8, 24], "600 K": [0.026, 0.26, 2.5, 23], "900 K": [0.023, 0.23, 2.3, 20]}, "third": {"300 K": [0.029, 0.29, 2.7, 24], "600 K": [0.026, 0.26, 2.5, 23], "900 K": [0.023, 0.23, 2.2, 20]}}, "fermi_level_below_the_valence_band_top_eV": {"300 K": [-0.1, -0.03, 0.04, 0.19], "600 K": [-0.26, -0.14, -0.01, 0.17], "900 K": [-0.45, -0.27, -0.09, 0.13]}, "conductivity_mass_in_electron_masses": {"300 K": [0.96, 0.96, 1.0, 1.2], "600 K": [1.1, 1.1, 1.1, 1.2], "900 K": [1.2, 1.2, 1.2, 1.4]}, "seebeck_mass_in_electron_masses": {"300 K": [1.5, 1.5, 1.6, 2.5], "600 K": [1.9, 1.9, 1.9, 2.4], "900 K": [2.1, 2.1, 2.1, 2.3]}, "highest_power_factor_over_relaxation_time_1e10_W_per_m_K2_s": {"300 K": 13, "600 K": 37, "900 K": 54}, "doping_at_that_power_factor_per_cm3": {"300 K": 1e+21, "600 K": 1e+21, "900 K": 1e+21}, "seebeck_coefficient_at_that_power_factor_microvolt_per_K": {"300 K": 73, "600 K": 126, "900 K": 162}, "with_a_coefficient_of_at_least_100_microvolt_per_K": {"highest_power_factor_over_relaxation_time_1e10_W_per_m_K2_s": {"300 K": 9.5}, "doping_at_that_power_factor_per_cm3": {"300 K": 4e+20}, "seebeck_coefficient_at_that_power_factor_microvolt_per_K": {"300 K": 101}}, "gap_of_these_bands_eV": 3.32}, "structure": {"cell": {"a": 7.451, "b": 12.905, "c": 7.448, "beta": 109.5}, "sites": [["Ba", "2a", 0, 0, 0], ["Sr", "2d", 0, 0.5, 0.5], ["Sr", "4g", 0, 0.3331, 0], ["Sr", "4h", 0, 0.1661, 0.5], ["S", "4i", 0.2568, 0, 0.7447], ["S", "8j", 0.2441, 0.329, 0.7456]], "relaxed_in": "r²SCAN+rVV10", "starting_structure": "a calculated one from the Alexandria database"}, "ground_state": {"method": "r²SCAN+rVV10", "program": "dft", "energy_above_hull_meV_per_atom": 11, "magnetic_order": "none"}, "notes_on_the_results": {"notes": ["The bands are r²SCAN's, corrected by a fit to HSE06's own levels at 38 k-points. Near the edges the fit misses a point that is left out of it by about 5 meV, on average.", "The bands have a gap of 3.32 eV, against a gap of 2.78 eV in r²SCAN with spin–orbit coupling.", "Within 0.3 eV of their top, the valence bands have maxima at Γ (one valley, shared by 2 bands) and at Γ (one valley, 0.13 eV lower).", "The highest power factor is sought among the dopings of 10¹⁷ to 10²¹ per cm³ that give the coefficient the carriers' own sign, and leave the Fermi level within 0.5 eV of the gap. At 300, 600 and 900 K it is still rising at one of those limits. At 300 K its coefficient is under 100 μV/K in size, so the carriers' own conduction of heat would leave a poor thermoelectric."]}, "run_times": {"this_property": ["r²SCAN single point, 2 runs (12 atoms): 10 s (3×3×3 k-mesh) and 22 s (5×5×5 k-mesh) on 4 vCPUs (AMD EPYC).", "r²SCAN single point with band energies (12 atoms, 3×3×3 k-mesh, bands at 77 k-points): 11 s on 16 vCPUs (AMD EPYC).", "r²SCAN single point with band energies (12 atoms, 3×3×3 k-mesh, bands at 18 k-points): 19 s on 4 vCPUs (AMD EPYC).", "r²SCAN+SOC single point with band energies, 6 runs (12 atoms, 3×3×3 k-mesh): from 9 s (bands at 8 k-points) to 72 s (bands at 115 k-points) on 16 vCPUs, summing to 3.6 min.", "Gaussian-process model of a hybrid's correction to the bands, 3 runs: 2 to 4 s each on 4 vCPUs (AMD EPYC), summing to 9 s.", "HSE06+SOC single point with band energies, 2 runs (12 atoms, 18 k-points, light settings): 2.9 min (bands at 12 k-points) and 3.9 min (bands at 18 k-points) on 16 vCPUs (Intel Xeon).", "BoltzTraP2, band interpolation and Boltzmann transport (12 atoms, 15 bands, 402 irreducible k-points): 5 s on 4 vCPUs (AMD EPYC).", "BoltzTraP2, band interpolation and search for valleys (12 atoms, 15 bands, 402 irreducible k-points): 2 s on 4 vCPUs (AMD EPYC).", "Together these used 2.9 vCPU-hours."]}}